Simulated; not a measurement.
{"formula": "Tm2S3", "space_group": "Ia-3", "property": "relaxed structure and ground state", "method": {"name": "revPBE", "program": "our DFT code", "in_general": "The crystal is relaxed with density functional theory in our DFT code, a plane-wave PAW code, using revPBE, a GGA functional, with spin. DFT starts from a learned potential's guess (PET-MAD or PET-OMat) where that lies near the starting structure, and from the starting structure too where the guess goes far. A few collinear magnetic orders are tried wherever a moment survives, and the relaxation keeps the starting symmetry unless such an order lowers it. All this is at 0 K, for perfectly ordered crystals, without zero-point energy, spin–orbit coupling, a Hubbard U or long-range dispersion forces.", "caveats": ["Tm's empty 4f level may really lie below the conduction band, and narrow the gap.", "Holding 4f in the core can leave false steps in formation energy against La and Lu, which keep it in the valence. We haven't measured them in revPBE. A frozen 4f shell overstates the lanthanides' contraction. In our r²SCAN tests against measured cells, insulators' volumes were typically 2% too large with Pr or Nd and 1 to 2% too small with Dy to Tm, against 0.5% too large with Y, La or Lu.", "Our PAW files hold the 4f electrons of Tm in the core, as those of a trivalent ion, so its 4f moments and levels are left out unless a method treats that shell by name."]}, "notes": ["Tm is calculated as trivalent, with its 4f electrons held in the core, so their moment and levels are left out. Its PAW file is pslibrary's, regenerated by Quantum ESPRESSO 7.5's atomic code with an added f projector that was set by agreement with VASP."], "values": {"volume_Å3_per_atom": 25.26, "density_g_per_cm3": 5.71, "formation_energy_eV_per_atom": -2.038, "band_gap_eV": 2.41, "least_direct_gap_eV": 2.41, "magnetic_order_without_4f_moments": "none"}, "structure": {"cell": {"a": 12.643}, "sites": [["Tm", "8a", 0, 0, 0], ["Tm", "24d", 0.2979, 0, 0.25], ["S", "48e", 0.0898, 0.1427, 0.6335]], "relaxed_in": "revPBE", "starting_structure": "a measured one from the Crystallography Open Database", "before_relaxation": {"space_group": "Ia-3", "cell": {"a": 12.489}, "sites": [["Tm", "8a", 0, 0, 0], ["Tm", "24d", 0.2978, 0, 0.25], ["S", "48e", 0.0891, 0.1438, 0.6334]]}}, "measured": ["Measured at an unlisted temperature: a = 12.489 Å (Zhurnal Neorganicheskoi Khimii 35, 869, 1990; COD 1537163). The relaxed volume is 3.8% larger. In the measured cell, the relaxed fractional coordinates put every atom within 0.02 Å of its measured place."], "notes_on_the_results": {"notes": ["Relaxed Tm₂S₃: space group Ia-3, 40 atoms in the primitive cell, 25.26 Å³ per atom, 5.71 g/cm³", "Neighbours: Tm1 has 6 S at 2.72 Å [TmS₆ octahedron, angles 83 to 97°]. Tm2 has 6 S (4 at 2.73 and 2 at 2.74 Å). S has 4 Tm (1 at 2.72, 2 at 2.73 and 1 at 2.74 Å).", "Formation energy: −2.038 eV per atom, from hcp Tm (space group P6_3/mmc) and orthorhombic S₈ (space group Fddd).", "Holding 4f in the core can leave false steps in formation energy against La and Lu, which keep it in the valence. We haven't measured them in revPBE. A frozen 4f shell overstates the lanthanides' contraction. In our r²SCAN tests against measured cells, insulators' volumes were typically 2% too large with Pr or Nd and 1 to 2% too small with Dy to Tm, against 0.5% too large with Y, La or Lu. Tm's empty 4f level may really lie below the conduction band, and narrow the gap.", "Magnetism: no moments survive from a start with parallel spins. Tm's 4f moment is left out, since its 4f electrons are held in the core.", "Band gap (revPBE): 2.41 eV, direct, at Γ."]}, "run_times": {"this_calculation": ["The learned potential PET-OMat, first guess at the structure, which DFT may not use (40 atoms): 7 s on 4 vCPUs (Intel Xeon).", "Our DFT code, revPBE single point (40 atoms, 3×3×3 k-mesh, spin-polarised): 38 s on 4 vCPUs (AMD EPYC).", "Our DFT code, revPBE single point (40 atoms, 4×4×4 k-mesh): 7 s on 16 vCPUs (AMD EPYC).", "Our DFT code, revPBE relaxation (40 atoms, 3×3×3 k-mesh, 8 steps): 35 s on 16 vCPUs (AMD EPYC).", "Our DFT code, revPBE single point with band energies (40 atoms, 3×3×3 k-mesh, bands at 8 k-points): 20 s on 16 vCPUs (AMD EPYC).", "Our DFT code, revPBE single point with band energies (40 atoms, 3×3×3 k-mesh, bands at 2 k-points): 17 s on 4 vCPUs (AMD EPYC).", "Together these used 21 vCPU-minutes."]}}